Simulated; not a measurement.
{"formula": "NaLu(SeO4)2", "space_group": "C2/m", "property": "electric field gradients and quadrupole couplings", "method": {"name": "r²SCAN", "program": "dft", "known_error": "In our tests on 74 crystals, 83 quadrupole couplings of various elements lay typically 10% from the measured ones, and within 25% four times in five, though small ones can be far off."}, "notes": ["The gradients are for atoms at rest. Vzz is the tensor's principal value of largest size. A coupling is the size of eQVzz/h, for the isotope's tabulated quadrupole moment Q (Stone, IAEA, INDC(NDS)-0833, 2021). A site's number counts its element's sites in the structure's order.", "Spin–orbit coupling is left out, which can move the gradients at and beside Lu. In our tests it moved some heavy elements' by next to nothing, and Bi's in Bi₂Se₃ by over half.", "The remaining notes are on the crystal's structure and ground state.", "The gap in r²SCAN is typically 20 to 30% too narrow, by our tests."], "values": {"sites": {"Na": {"Vzz_1e21_V_per_m2": -0.98, "asymmetry": 0.43, "Vzz_axis": "towards a neighbouring O", "isotope": "23Na", "quadrupole_coupling_size_MHz": 2.46, "highest_NQR_line_MHz": 1.27}, "Lu": {"Vzz_1e21_V_per_m2": -7.57, "asymmetry": 0.04, "isotope": "175Lu", "quadrupole_coupling_size_MHz": 639, "highest_NQR_line_MHz": 137}, "Se": {"Vzz_1e21_V_per_m2": -6.3, "asymmetry": 0.23}, "O1": {"Vzz_1e21_V_per_m2": 16.8, "asymmetry": 0.09, "isotope": "17O", "quadrupole_coupling_size_MHz": 10.4, "highest_NQR_line_MHz": 3.12}, "O2": {"Vzz_1e21_V_per_m2": 18.4, "asymmetry": 0.12, "isotope": "17O", "quadrupole_coupling_size_MHz": 11.4, "highest_NQR_line_MHz": 3.41}, "O3": {"Vzz_1e21_V_per_m2": 16.8, "asymmetry": 0.08, "isotope": "17O", "quadrupole_coupling_size_MHz": 10.4, "highest_NQR_line_MHz": 3.12}}}, "structure": {"cell": {"a": 8.664, "b": 5.669, "c": 7.295, "beta": 90.82}, "sites": [["Na", "2a", 0, 0, 0], ["Lu", "2c", 0, 0, 0.5], ["Se", "4i", 0.3568, 0, 0.2563], ["O", "4i", 0.2445, 0, 0.4368], ["O", "4i", 0.2664, 0, 0.0628], ["O", "8j", 0.0313, 0.263, 0.7238]], "relaxed_in": "r²SCAN", "starting_structure": "a calculated one, made by putting other elements into a structure from the Materials Project or the Crystallography Open Database and relaxing it with the learned potential PET-OMat"}, "ground_state": {"method": "r²SCAN", "program": "dft", "energy_above_hull_meV_per_atom": 9, "magnetic_order": "none"}, "notes_on_the_results": {"notes": ["The remaining notes are on the crystal's structure and ground state.", "The crystal lies 9 meV per atom above another structure of this formula, one built by analogy with a form of NaTmS₂O₈, in space group P2_1/m."]}, "run_times": {"this_property": ["r²SCAN single point with electric field gradients (12 atoms, 245 k-points): 42 s on 4 vCPUs (Intel Xeon)."]}}